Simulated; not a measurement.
{"material": "amorphous Hf₆₂Si₃₈ oxide", "nominal_atomic_percent": {"Hf": 20.67, "O": 66.67, "Si": 12.67}, "how_its_cells_were_made": "The learned potential PET-MAD-S 1.6 cooled 6 melts of about 102 atoms (starting temperature 4100 to 4500 K) at 90 to 99 K/ps, with its pressure corrected to DFT's, to 45% of their starting temperature, and then to 300 K in a few ps. VASP, in r²SCAN+rVV10 without spin, then relaxed each glass's atoms and volume at 0 K. Springs kept the hot anions from pairing. So fast a quench leaves more disorder than a real glass has, and the composition may really crystallise or unmix.", "cells": 6, "density": {"method": "The volume that VASP's r²SCAN+rVV10 gave after the learned potential's quench.", "known_error": "It was 4% from the measured density (root mean square) in 45 oxide glasses and dense films.", "g_per_cm3": 6.75}, "thermal_conductivity": {"method": "Calculated by the harmonic theory of Allen and Feldman, in r²SCAN+rVV10 without spin, by our plane-wave PAW DFT code. That relaxed each cell's atoms again at its volume, to 0.003 eV/Å, and found its force constants by perturbation theory, at 500 eV and Γ. They were interpolated to 4×4×4 wavevectors, with the long-ranged forces of the Born charges. A mode's diffusivity sums its couplings to the others by the heat flux, and we gave that sum's delta function a Gaussian's standard deviation of 1.2 to 1.3 meV, which is four spacings of the lower half of the modes. The modes have Bose–Einstein statistics, and the structure is frozen at every temperature. Anharmonicity, the long free paths of sound waves, any electrons' heat and a film's interfaces are left out.", "known_error": "It usually reads low, and it failed its check on films. For about 55 bulk oxide glasses at room temperature, it gave a median 0.8 of the measured value, and 0.65 to 1.1 for eight in ten. About a quarter of those were measured as diffusivities, which we multiplied by our own heat capacities. For 19 oxide and nitride films the median was 0.8 too, but that range was 0.5 to 1.6, and it predicted the changes between one laboratory's films no better than assuming none. In–Zn and In–Ga–Zn oxides read 0.45 to 0.75, and no oxide of Hf or Zr could be checked. Other temperatures are nearly unchecked, and the cold values can be much lower still, as Si₃N₄'s was at 100 K.", "numerical_tests": "In tests on three to fourteen oxide cells each, other k-points, a higher cutoff or HSE06 moved the value at 300 K by under 2%. Twice the atoms moved Al₂O₃'s by 2%, and SiO₂'s by −1 ± 8%. VASP's force constants, with our own sum, agreed within 3% in two cells.", "cautions": ["Some of these results are doubtful; see the notes after them."], "at_300_k_w_per_m_k": 0.669, "its_standard_error_over_the_cells": 0.02, "by_cell_at_300_k_w_per_m_k": {"1": 0.623, "2": 0.64, "3": 0.685, "4": 0.649, "5": 0.7, "6": 0.717}, "thermal_diffusivity_at_300_k_mm2_per_s": 0.294, "by_temperature_w_per_m_k": {"100 K": 0.341, "150 K": 0.462, "200 K": 0.552, "250 K": 0.619, "300 K": 0.669, "400 K": 0.735, "500 K": 0.775, "600 K": 0.799}, "notes_on_the_results": {"cautions": ["In cells 4 and 5, some interpolated modes away from Γ are imaginary, and are left out."]}}, "minimum_thermal_conductivity": {"method": "Cahill and Pohl's formula, for comparison, with the speeds of sound from Voigt's averages of VASP's r²SCAN+rVV10 elastic constants. For those a learned potential proposed how the ions follow a strain.", "known_error": "For about 75 oxides and nitrides, the value at 300 K was a median 1.0 times the measured one, and 0.7 to 1.6 for eight in ten. Such cells' Young's moduli average about a fifth under the measured ones, so the speeds are probably a tenth low.", "longitudinal_and_transverse_speeds_km_per_s": [4.32, 2.44], "at_300_k_w_per_m_k": 0.87, "at_high_temperature_w_per_m_k": 0.95}, "thermodynamics": {"method": "Our harmonic sums over the same r²SCAN+rVV10 modes of our DFT code, at constant volume.", "known_error": "They weren't checked against measurements. They leave out anharmonicity, expansion, the glass transition and the configurational entropy.", "heat_capacity_j_per_g_k": {"100 K": 0.136, "150 K": 0.204, "200 K": 0.26, "250 K": 0.303, "300 K": 0.337, "400 K": 0.385, "500 K": 0.414, "600 K": 0.433}, "vibrational_entropy_at_300_k_j_per_k_and_mole_of_atoms": 18.0, "zero_point_energy_mev_per_atom": 81.5}, "vibrations": {"method": "Our sums over the same harmonic r²SCAN+rVV10 modes and Allen–Feldman diffusivities of our DFT code, with the cells pooled. A participation ratio is 1 where all atoms share a mode's energy equally.", "known_error": "They weren't checked against measurements. In four cells of various glasses, VASP's wavenumbers agreed within about 5 cm⁻¹ (root mean square). So small a cell describes the lowest band poorly, and overstates a localised mode's participation ratio.", "columns": ["per cent of the modes", "their mean diffusivity in mm²/s", "per cent of the conductivity at 300 K", "their mean participation ratio at Γ", "per cent of the infrared intensity at Γ, by the Born charges of every cell"], "by_wavenumber_per_cm": {"0 to 100": [8.8, 0.538, 23.0, 0.2, 0.8], "100 to 200": [16.3, 0.335, 25.8, 0.3, 3.7], "200 to 300": [14.0, 0.251, 15.3, 0.36, 9.2], "300 to 400": [12.7, 0.249, 12.4, 0.34, 13.8], "400 to 500": [11.8, 0.237, 9.5, 0.31, 14.4], "500 to 600": [10.9, 0.229, 7.2, 0.28, 11.3], "600 to 700": [6.3, 0.23, 3.4, 0.21, 6.9], "700 to 800": [4.6, 0.134, 1.2, 0.13, 5.9], "800 to 900": [4.2, 0.11, 0.7, 0.1, 8.3], "900 to 1000": [5.1, 0.161, 0.9, 0.12, 11.8], "1000 to 1100": [4.1, 0.177, 0.6, 0.09, 10.3], "1100 to 1200": [1.2, 0.137, 0.1, 0.04, 3.1], "1200 to 1300": [0.1, 0.052, 0.0, 0.02, 0.5]}}, "dielectric_response": {"method": "Perturbation theory in r²SCAN+rVV10 by our DFT code, on a shifted 2×2×2 mesh, with the ions' part from the harmonic modes at Γ. One soft mode can dominate that part in a cell, so these are medians over every cell.", "known_error": "These weren't themselves checked against measurements. In 356 oxide cells both constants were a median 2% above those of a method in VASP, whose static constant erred by about 25% against measured oxides. That one was 1.6 to 1.8 times too high for five of nine films with much La or Zr, and only 0.4 to 0.6 of the four highest measured constants, those of Nb₂O₅, SrTa₂O₆, LaLuO₃ and a bismuth borate.", "electronic_dielectric_constant": 3.5, "static_dielectric_constant": 14.2, "mean_born_charges_e": {"Hf": 4.77, "O": -2.15, "Si": 3.54}}, "run_times": ["r²SCAN+rVV10 relaxation, perturbation theory with a field and Allen–Feldman sums in our DFT code, 6 runs (99 to 102 atoms): 680 to 850 s each on 16 vCPUs (AMD EPYC)."]}